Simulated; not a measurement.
{"formula": "Nb3Fe8Rh", "space_group": "P3m1", "property": "relaxed structure and formation energy", "method": {"name": "r²SCAN", "program": "dft", "known_error": "On magnetic metals in our tests, it missed measured formation enthalpies by 0.08 eV per atom and volumes by 2% on average."}, "notes": ["A learned potential took the relaxation's first steps, and DFT finished it. No distortion of lower symmetry was looked for, except any that an order of spins or orbitals brings, so the crystal may be unstable against one.", "The hull is built from a list of measured and predicted phases of these elements, in the same method. Most of those were relaxed by a learned potential and then loosely by DFT, which in a few left the potential's cell as it was.", "In our tests the cohesive energies of 22 transition metals missed by 0.4 eV per atom on average, and a compound carries its elements' errors in proportion.", "The states at the Fermi level are averaged over about 0.1 eV.", "A label such as Nb1 counts that element's sites, in the structure's order.", "The formation energy is relative to bcc Nb, ferromagnetic bcc Fe and fcc Rh.", "Our list of phases has no other structure of this formula, so none was compared.", "r²SCAN puts the magnetic metals Cr, Fe and Co too low in energy beside many of their compounds, so one that has been made can seem unstable, most of all where that element is among its competing phases. In our tests, the formation energies of CoSb, Co₂P, Zr₂Co, HfCo₂, FeGe, FeSi and Cr₃Si lay about 0.1 to 0.2 eV per atom above measured ones, but those of Pt's alloys with Cr or Fe (CrPt₃, FePt, FePt₃ and Fe₃Pt) lay about as far below.", "r²SCAN can give a metal moments that are too large, or that the real one lacks, and can choose the wrong order."], "values": {"formation_energy_eV_per_atom": -0.043, "energy_above_hull_meV_per_atom": 62, "cohesive_energy_eV_per_atom": 5.21, "band_gap_eV": 0.0, "states_at_fermi_level_per_eV_per_atom": 1.04, "unenhanced_sommerfeld_coefficient_mJ_per_K2_per_mol_of_atoms": 2.45, "density_g_per_cm3": 8.59, "volume_Å3_per_atom": 13.35, "magnetic_order": "ferrimagnetic", "kind_of_order_is_decided_in_this_method": true, "net_moment_μB_per_formula_unit": 17.88, "dimensions_of_bonding": 3, "is_polar": true, "nearest_neighbours_Å": {"Fe–Fe": 2.38, "Nb–Fe": 2.72, "Fe–Rh": 2.75}, "neighbours": {"Nb1": "12 Fe (3 at 2.72, 3 at 2.82 and 6 at 2.90 Å), 3 Rh at 2.90 Å and 1 Nb at 3.09 Å", "Nb2": "12 Fe (3 at 2.82, 3 at 2.83 and 6 at 2.84 Å) and 4 Nb (3 at 3.01 and 1 at 3.09 Å)", "Nb3": "12 Fe (6 at 2.77, 3 at 2.87 and 3 at 2.95 Å), 1 Rh at 2.91 Å and 3 Nb at 3.01 Å", "Fe1": "6 Fe (3 at 2.42 and 3 at 2.44 Å) and 6 Nb (3 at 2.83 and 3 at 2.87 Å) [icosahedron]", "Fe2": "6 Fe (3 at 2.42 and 3 at 2.44 Å), 3 Nb at 2.82 Å and 3 Rh at 2.82 Å [icosahedron]", "Fe3": "6 Fe at 2.38 to 2.46 Å, 1 Rh at 2.75 Å and 5 Nb (2 at 2.84, 2 at 2.90 and 1 at 2.95 Å) [icosahedron]", "Fe4": "6 Fe (2 at 2.40, 1 at 2.42 and 3 at 2.44 Å), 4 Nb (1 at 2.72, 2 at 2.77 and 1 at 2.82 Å) and 2 Rh at 2.88 Å [icosahedron]", "Rh": "12 Fe (3 at 2.75, 3 at 2.82 and 6 at 2.88 Å) and 4 Nb (3 at 2.90 and 1 at 2.91 Å)"}, "lowest_mixture_of_other_formulas": [{"formula": "Fe", "share_of_atoms": 0.667}, {"formula": "Nb3Rh", "space_group": "Pm-3n", "share_of_atoms": 0.333, "formation_energy_eV_per_atom": -0.315, "structure_is_from": "the Materials Project"}], "energy_above_that_mixture_meV_per_atom": 62}, "structure": {"cell": {"a": 4.84, "c": 7.896}, "sites": [["Nb", "1a", 0, 0, 0], ["Nb", "1a", 0, 0, 0.3913], ["Nb", "1b", "1/3", "2/3", 0.5332], ["Fe", "1c", "2/3", "1/3", 0.4508], ["Fe", "1c", "2/3", "1/3", 0.9524], ["Fe", "3d", 0.4972, 0.5028, 0.2028], ["Fe", "3d", 0.835, 0.165, 0.7029], ["Rh", "1b", "1/3", "2/3", 0.9018]], "relaxed_in": "r²SCAN", "before_relaxation": {"source": "a calculated one from the Alexandria database", "space_group": "P3m1", "cell": {"a": 4.768, "c": 7.8}, "sites": [["Nb", "1a", 0, 0, 0], ["Nb", "1a", 0, 0, 0.3783], ["Nb", "1b", "1/3", "2/3", 0.524], ["Fe", "1c", "2/3", "1/3", 0.4441], ["Fe", "1c", "2/3", "1/3", 0.9478], ["Fe", "3d", 0.4974, 0.5026, 0.1959], ["Fe", "3d", 0.8343, 0.1657, 0.6954], ["Rh", "1b", "1/3", "2/3", 0.8871]]}}, "run_times": {"relaxation_and_ground_state": ["The learned potential PET-OMat, first guess at the structure, which DFT may not use (12 atoms): 9 s on 4 vCPUs (AMD EPYC).", "r²SCAN single point, 10 runs (12 atoms): from 20 s (75 k-points, spin-polarised) to 2.5 min (320 k-points, spin-polarised, light settings) on 4 vCPUs, summing to 17 min.", "r²SCAN single point, 16 runs (spin-polarised): from 41 s (12 atoms, 384 k-points, light settings) to 6.1 min (24 atoms, 192 k-points, light settings) on 16 vCPUs, summing to 31 min.", "r²SCAN relaxation, 3 runs (spin-polarised): from 4.3 min (12 atoms, 288 k-points, 8 steps) to 37 min (24 atoms, 128 k-points, 10 steps) on 16 vCPUs (AMD EPYC), summing to 48 min.", "r²SCAN single point with band energies (12 atoms, 800 k-points, bands at 190 k-points, spin-polarised): 3.2 min on 16 vCPUs (AMD EPYC).", "Together these used 23 vCPU-hours."]}}